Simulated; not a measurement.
{"formula": "Hf4Co3Ir", "space_group": "R-3m", "property": "relaxed structure and formation energy", "method": {"name": "r²SCAN", "program": "our DFT code", "known_error": "On magnetic metals in our tests, it missed measured formation enthalpies by 0.08 eV per atom and volumes by 2% on average. Its competing phases and elements may have used any of our builds. Put on one zero, their energies agreed within 0.13 meV per atom in nine of ten, but about one magnetic run in fifty ended in another state."}, "notes": ["A learned potential took the relaxation's first steps, and DFT finished it. No distortion of lower symmetry was looked for, except any that an order of spins or orbitals brings, so the crystal may be unstable against one.", "The values with spin–orbit coupling rest on a further run, with no atom moved and the spins started along c. All the others leave it out. In our tests on six compounds, our DFT code and VASP differed by 0.01 eV per atom on average in the coupling's effect on the formation energy.", "The hull is built from a list of measured and predicted phases of these elements, in the same method. Most of those were relaxed by a learned potential and then loosely by DFT, which in a few left the potential's cell as it was.", "In our tests the cohesive energies of 22 transition metals missed by 0.4 eV per atom on average, and a compound carries its elements' errors in proportion.", "The states at the Fermi level are averaged over about 0.1 eV.", "A label such as Hf1 counts that element's sites, in the structure's order.", "The formation energy is relative to hcp Hf, ferromagnetic fcc Co (lower in r²SCAN than its usual form) and fcc Ir.", "Our list of phases has no other structure of this formula, so none was compared.", "r²SCAN puts the magnetic metals Cr, Fe and Co too low in energy beside many of their compounds, so one that has been made can seem unstable, most of all where that element is among its competing phases. In our tests, the formation energies of CoSb, Co₂P, Zr₂Co, HfCo₂, FeGe, FeSi and Cr₃Si lay about 0.1 to 0.2 eV per atom above measured ones, but those of Pt's alloys with Cr or Fe (CrPt₃, FePt, FePt₃ and Fe₃Pt) lay about as far below.", "r²SCAN can give a metal moments that are too large, or that the real one lacks, and can choose the wrong order."], "structure": {"cell": {"a": 4.523, "c": 22.192}, "sites": [["Hf", "6c", 0, 0, 0.1231], ["Hf", "6c", 0, 0, 0.373], ["Co", "3a", 0, 0, 0], ["Co", "6c", 0, 0, 0.2503], ["Ir", "3b", 0, 0, 0.5]], "relaxed_in": "r²SCAN", "before_relaxation": {"source": "a calculated one from the Alexandria database", "space_group": "R-3m", "cell": {"a": 4.519, "c": 22.102}, "sites": [["Hf", "6c", 0, 0, 0.1226], ["Hf", "6c", 0, 0, 0.3727], ["Co", "3a", 0, 0, 0], ["Co", "6c", 0, 0, 0.2501], ["Ir", "3b", 0, 0, 0.5]]}}, "values": {"formation_energy_eV_per_atom": -0.592, "energy_above_hull_meV_per_atom": 0, "cohesive_energy_eV_per_atom": 6.44, "band_gap_eV": 0.0, "states_at_fermi_level_per_eV_per_atom": 0.4, "unenhanced_sommerfeld_coefficient_mJ_per_K2_per_mol_of_atoms": 0.93, "density_g_per_cm3": 13.72, "volume_Å3_per_atom": 16.38, "magnetic_order": "ferromagnetic", "kind_of_order_is_decided_in_this_method": true, "net_moment_μB_per_formula_unit": 3.77, "formation_energy_with_spin_orbit_eV_per_atom": -0.604, "band_gap_with_spin_orbit_eV": 0.0, "states_at_fermi_level_with_spin_orbit_per_eV_per_atom": 0.36, "dimensions_of_bonding": 3, "is_polar": false, "nearest_neighbours_Å": {"Hf–Co": 2.72, "Hf–Ir": 2.78}, "neighbours": {"Hf1": "5 Co (1 at 2.73, 3 at 2.76 and 1 at 2.82 Å), 3 Ir at 2.78 Å and 6 Hf (3 at 3.20 and 3 at 3.25 Å)", "Hf2": "7 Co (1 at 2.72, 3 at 2.76 and 3 at 2.78 Å), 1 Ir at 2.82 Å and 6 Hf (3 at 3.15 and 3 at 3.20 Å)", "Co1": "8 Hf (2 at 2.73 and 6 at 2.76 Å) and 6 Co at 3.20 Å", "Co2": "8 Hf at 2.72 to 2.82 Å, 3 Co at 3.20 Å and 3 Ir at 3.20 Å", "Ir": "8 Hf (6 at 2.78 and 2 at 2.82 Å) and 6 Co at 3.20 Å"}, "lowest_mixture_of_other_formulas": [{"formula": "HfCo", "space_group": "Pm-3m", "share_of_atoms": 0.5, "formation_energy_eV_per_atom": -0.412, "structure_is_from": "the Materials Project"}, {"formula": "Hf2CoIr", "space_group": "Fm-3m", "share_of_atoms": 0.5, "formation_energy_eV_per_atom": -0.741, "structure_is_from": "the Materials Project"}], "energy_above_that_mixture_meV_per_atom": -15}, "run_times": {"relaxation_and_ground_state": ["The learned potential PET-OMat, first guess at the structure, which DFT may not use (8 atoms): 7 s on 4 vCPUs (AMD EPYC).", "Our DFT code, r²SCAN single point, 6 runs (8 atoms): from 11 s (64 k-points, spin-polarised) to 31 s (392 k-points, spin-polarised, light settings) on 4 vCPUs (AMD EPYC), summing to 1.9 min.", "Our DFT code, r²SCAN single point, 11 runs (spin-polarised): from 12 s (16 atoms, 196 k-points, light settings) to 2.6 min (32 atoms, 180 k-points) on 16 vCPUs (AMD EPYC), summing to 8.0 min.", "Our DFT code, r²SCAN relaxation, 3 runs (spin-polarised): from 15 s (8 atoms, 338 k-points, 5 steps) to 73 s (32 atoms, 72 k-points, 5 steps) on 16 vCPUs (AMD EPYC), summing to 2.0 min.", "Our DFT code, r²SCAN single point with band energies (8 atoms, 864 k-points, bands at 180 k-points, spin-polarised): 28 s on 16 vCPUs (AMD EPYC).", "Our DFT code, r²SCAN single point with density of states (8 atoms, 196 k-points, 1,568-point k-mesh for the density of states, spin-polarised): 11 s on 16 vCPUs (AMD EPYC).", "Our DFT code, r²SCAN+SOC single point with density of states (8 atoms, 196 k-points, 1,568-point k-mesh for the density of states): 54 s on 16 vCPUs (AMD EPYC).", "Together these used 3.2 vCPU-hours."]}}